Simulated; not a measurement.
{"formula": "Ba2WO3F4", "space_group": "Cc", "property": "Seebeck coefficient against doping and temperature", "of": {"carriers": "holes"}, "method": {"name": "Boltzmann equation at a constant relaxation time, on HSE06's bands with spin–orbit coupling, as our own script fitted them to its levels and r²SCAN's", "program": "The DFT code and BoltzTraP2 26.3.1"}, "notes": ["BoltzTraP2 interpolated the bands from 297 k-points that symmetry leaves distinct, and misses further points near the edges by about 1 meV.", "Each mass is that of one parabolic band with as many holes and the same conductivity or Seebeck coefficient.", "While one sign of carrier conducts, the coefficient depends on how the relaxation time changes with energy, and not on its length. The second set of values has scattering in proportion to the density of states, which in doped crystals missed measurements by more, nearly always falling short, and sometimes had the wrong sign.", "Doping only moves the Fermi level in the static crystal's bands, which is crude at 10²¹ per cm³. Phonon drag and polarons are left out, and whether the crystal can be so doped or so heated isn't calculated.", "The remaining notes are on the crystal's structure and ground state.", "In a wide-gap oxide of Ti, V, Nb, Ta, Mo or W, the gap in r²SCAN is typically 0 to 15% below the measured edge of absorption, by our tests.", "With spin–orbit coupling a gap in r²SCAN is usually too narrow, so it needn't be nearer the real one than the gap without."], "caution": "Some of these results are doubtful; see the notes after them.", "structure": {"cell": {"a": 11.481, "b": 9.438, "c": 7.186, "beta": 126.06}, "sites": [["Ba", "4a", 0, 0.1181, 0], ["Ba", "4a", 0.2076, 0.3246, 0.6716], ["W", "4a", 0.3827, 0.031, 0.5483], ["O", "4a", 0.0583, 0.4077, 0.1783], ["O", "4a", 0.2833, 0.1835, 0.3929], ["O", "4a", 0.3674, 0.0607, 0.7919], ["F", "4a", 0.0022, 0.1507, 0.3785], ["F", "4a", 0.1886, 0.0834, 0.893], ["F", "4a", 0.32, 0.4628, 0.0567], ["F", "4a", 0.4619, 0.1664, 0.1905]], "relaxed_in": "r²SCAN", "starting_structure": "a calculated one from the Materials Project"}, "values": {"net_doping_per_cm3": [1e+18, 1e+19, 1e+20, 1e+21], "seebeck_coefficient_microvolt_per_K": {"300 K": [764, 565, 366, 163], "600 K": [793, 595, 396, 193], "900 K": [823, 625, 427, 227]}, "seebeck_coefficient_with_scattering_by_density_of_states_microvolt_per_K": {"300 K": [778, 580, 381, 182], "600 K": [800, 602, 403, 198], "900 K": [818, 620, 422, 219]}, "seebeck_coefficient_by_axis_microvolt_per_K": {"best conducting": {"300 K": [767, 569, 370, 165], "600 K": [786, 588, 389, 183], "900 K": [808, 610, 411, 210]}, "second": {"300 K": [748, 550, 351, 153], "600 K": [849, 651, 453, 263], "900 K": [893, 695, 497, 300]}, "third": {"300 K": [730, 532, 333, 134], "600 K": [821, 624, 426, 238], "900 K": [892, 693, 496, 303]}}, "conductivity_over_relaxation_time_1e18_per_ohm_m_s": {"300 K": [0.0028, 0.028, 0.27, 2.6], "600 K": [0.0022, 0.022, 0.22, 2.1], "900 K": [0.0017, 0.017, 0.17, 1.6]}, "conductivity_over_relaxation_time_by_axis_1e18_per_ohm_m_s": {"best conducting": {"300 K": [0.0072, 0.072, 0.72, 7.0], "600 K": [0.0057, 0.057, 0.56, 5.3], "900 K": [0.0043, 0.043, 0.43, 3.9]}, "second": {"300 K": [0.00061, 0.0061, 0.06, 0.53], "600 K": [0.00056, 0.0056, 0.056, 0.56], "900 K": [0.00061, 0.0061, 0.061, 0.62]}, "third": {"300 K": [0.00042, 0.0042, 0.042, 0.34], "600 K": [0.00032, 0.0032, 0.031, 0.3], "900 K": [0.00032, 0.0032, 0.032, 0.32]}}, "fermi_level_below_the_valence_band_top_eV": {"300 K": [-0.18, -0.12, -0.06, 0.01], "600 K": [-0.4, -0.28, -0.16, -0.03], "900 K": [-0.63, -0.45, -0.27, -0.08]}, "conductivity_mass_in_electron_masses": {"300 K": [10, 10, 10, 11], "600 K": [13, 13, 13, 14], "900 K": [16, 16, 16, 17]}, "seebeck_mass_in_electron_masses": {"300 K": [8.1, 8.1, 8.0, 6.9], "600 K": [5.1, 5.1, 5.0, 4.5], "900 K": [4.3, 4.3, 4.3, 4.0]}, "highest_power_factor_over_relaxation_time_1e10_W_per_m_K2_s": {"300 K": 7.1, "600 K": 7.6, "900 K": 8.4}, "doping_at_that_power_factor_per_cm3": {"300 K": 8e+20, "600 K": 1e+21, "900 K": 1e+21}, "seebeck_coefficient_at_that_power_factor_microvolt_per_K": {"300 K": 187, "600 K": 196, "900 K": 227}, "gap_of_these_bands_eV": 5.21}, "ground_state": {"method": "r²SCAN", "program": "dft", "energy_above_hull_meV_per_atom": 0, "magnetic_order": "none"}, "notes_on_the_results": {"notes": ["The holes are so heavy that they may hop rather than move in bands, which the calculation assumes.", "The bands are r²SCAN's, corrected by a fit to HSE06's own levels at 49 k-points. Near the edges the fit misses a point that is left out of it by about 13 meV, on average.", "The bands have a gap of 5.21 eV, against a gap of 4.13 eV in r²SCAN with spin–orbit coupling.", "Within 0.3 eV of their top, the valence bands have maxima at the zone-boundary point k = (0, 1, 0) (one valley), at Γ (one valley, with one spin, 0.13 eV lower), at a point near k = (0.53, 0, −0.11) (2 valleys, with one spin, 0.26 eV lower) and at Γ (one valley, with one spin, 0.28 eV lower). Here k is in the reciprocal axes of the conventional cell. Near the valence band's top the fit misses one of HSE06's own levels by 42 meV, so a valley there may be only the fit's, and the holes' masses and coefficients may be well off. Valleys with a barrier of under 15 meV between them count as one. Where the coupling parts the spins, a valley that is named for a point may lie beside it.", "The values without an axis are for grains of all orientations side by side. In so low a symmetry the axes are the conductivity's principal ones, which are found anew at each doping and temperature. It can conduct under 5% as well along the third as it does at best, so the coefficient there is of little use.", "The highest power factor is sought among the dopings of 10¹⁷ to 10²¹ per cm³ that give the coefficient the carriers' own sign, and leave the Fermi level within 0.5 eV of the gap. At 900 K it is still rising at one of those limits."], "on_the_method": {"known_error": "In our only tests with gaps over 1 eV in r²SCAN, on three oxides and TiCoSb, whose gaps reach 2.2 eV, it fell short of all 14 measured coefficients, typically by a third."}}, "run_times": {"this_property": ["r²SCAN+SOC single point with band energies, 6 runs (20 atoms, 32 k-points): from 25 s (bands at 7 k-points) to 2.2 min (bands at 53 k-points) on 16 vCPUs (AMD EPYC), summing to 8.4 min.", "Gaussian-process model of a hybrid's correction to the bands, 4 runs: 1 to 3 s each on 4 vCPUs (AMD EPYC), summing to 8 s.", "HSE06+SOC single point with band energies, 4 runs (20 atoms, 16 k-points, light settings): from 2.8 min (bands at 9 k-points) to 5.4 min (bands at 12 k-points) on 32 vCPUs (AMD EPYC), summing to 16 min.", "BoltzTraP2, band interpolation and Boltzmann transport (20 atoms, 38 bands, 297 irreducible k-points): 8 s on 4 vCPUs (AMD EPYC).", "BoltzTraP2, band interpolation and search for valleys (20 atoms, 38 bands, 297 irreducible k-points): 3 s on 4 vCPUs (AMD EPYC).", "Together these used 11 vCPU-hours."]}}